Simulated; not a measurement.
{"formula": "SrTeS3", "space_group": "Pna2_1", "property": "infrared spectrum", "method": {"name": "r²SCAN+rVV10, from the harmonic vibrations at Γ and the Born charges, with the response to a field in r²SCAN", "program": "dft", "known_error": "In our tests of r²SCAN on 200 measured infrared and Raman lines of 41 crystals, half of the frequencies were within 1.6% and nine in ten within 7%, soft ones worst, but no intensity was compared with a measurement."}, "notes": ["By symmetry, the optical modes are 15A2, seen in Raman spectra alone; and 14A1 + 14B1 + 14B2, seen in both Raman and infrared spectra.", "Only a few kinds of bond are examined in naming a mode's motion, so it may also stretch others.", "The lines are at their harmonic, transverse frequencies. Stability away from Γ wasn't calculated. Intensities are areas, averaged over directions and for a mole of the formula as it's written. A relative one has the largest as 100, and is null where symmetry forbids the line. Brackets give the direction of the field that is absorbed. Only the main shares of the kinetic energy are given.", "The values leave out spin–orbit coupling.", "The remaining notes are on the crystal's structure and ground state.", "The gap in r²SCAN+rVV10 is typically 20 to 30% too narrow, by our tests."], "caution": "Some of these results are doubtful; see the notes after them.", "structure": {"cell": {"a": 7.684, "b": 6.912, "c": 10.045}, "sites": [["Sr", "4a", 0.1056, 0.0414, 0], ["Te", "4a", 0.04, 0.5381, 0.214], ["S", "4a", 0.0368, 0.3576, 0.4965], ["S", "4a", 0.1714, 0.8205, 0.3036], ["S", "4a", 0.2058, 0.8431, 0.6833]], "relaxed_in": "r²SCAN+rVV10", "starting_structure": "a calculated one from the Alexandria database"}, "values": {"infrared_active_lines": 42, "strongest_line_cm-1": 301, "its_intensity_km_per_mol": 439, "total_intensity_km_per_mol": 2088, "highest_polar_longitudinal_frequency_cm-1": 372, "lines": [{"frequency_cm-1": 31, "symmetry": "A2", "relative_intensity": null, "raman_active": true, "kinetic_energy": "Sr 44%, S 31%, Te 25%"}, {"frequency_cm-1": 51, "symmetry": "A1 (∥ c)", "relative_intensity": 2, "raman_active": true, "kinetic_energy": "Te 48%, S 32%, Sr 20%", "motion": "shifts TeS₃ groups"}, {"frequency_cm-1": 59, "symmetry": "B2 (∥ b)", "relative_intensity": 0, "raman_active": true, "kinetic_energy": "Sr 37%, S 32%, Te 31%"}, {"frequency_cm-1": 61, "symmetry": "A2", "relative_intensity": null, "raman_active": true, "kinetic_energy": "Sr 60%, Te 23%, S 17%"}, {"frequency_cm-1": 65, "symmetry": "B1 (∥ a)", "relative_intensity": 0, "raman_active": true, "kinetic_energy": "Te 38%, Sr 33%, S 29%", "motion": "shifts TeS₃ groups"}, {"frequency_cm-1": 66, "symmetry": "A2", "relative_intensity": null, "raman_active": true, "kinetic_energy": "Te 62%, S 27%", "motion": "shifts TeS₃ groups"}, {"frequency_cm-1": 67, "symmetry": "B2 (∥ b)", "relative_intensity": 2, "raman_active": true, "kinetic_energy": "Sr 65%, S 22%"}, {"frequency_cm-1": 69, "symmetry": "A1 (∥ c)", "relative_intensity": 0, "raman_active": true, "kinetic_energy": "Sr 42%, Te 32%, S 26%"}, {"frequency_cm-1": 72, "symmetry": "B1 (∥ a)", "relative_intensity": 2, "raman_active": true, "kinetic_energy": "Sr 54%, S 43%"}, {"frequency_cm-1": 75, "symmetry": "A2", "relative_intensity": null, "raman_active": true, "kinetic_energy": "Te 38%, Sr 35%, S 27%"}, {"frequency_cm-1": 85, "symmetry": "A1 (∥ c)", "relative_intensity": 10, "raman_active": true, "kinetic_energy": "Sr 64%, Te 23%"}, {"frequency_cm-1": 89, "symmetry": "A2", "relative_intensity": null, "raman_active": true, "kinetic_energy": "S 58%, Te 31%"}, {"frequency_cm-1": 90, "symmetry": "A1 (∥ c)", "relative_intensity": 5, "raman_active": true, "kinetic_energy": "Sr 55%, S 34%"}, {"frequency_cm-1": 93, "symmetry": "B2 (∥ b)", "relative_intensity": 4, "raman_active": true, "kinetic_energy": "Sr 42%, Te 41%, S 18%"}, {"frequency_cm-1": 96, "symmetry": "B1 (∥ a)", "relative_intensity": 1, "raman_active": true, "kinetic_energy": "Te 59%, S 30%", "motion": "shifts TeS₃ groups"}, {"frequency_cm-1": 99, "symmetry": "B2 (∥ b)", "relative_intensity": 4, "raman_active": true, "kinetic_energy": "Sr 44%, Te 38%, S 18%"}, {"frequency_cm-1": 101, "symmetry": "B1 (∥ a)", "relative_intensity": 0, "raman_active": true, "kinetic_energy": "Sr 47%, Te 39%"}, {"frequency_cm-1": 107, "symmetry": "A1 (∥ c)", "relative_intensity": 0, "raman_active": true, "kinetic_energy": "Te 47%, S 31%, Sr 22%"}, {"frequency_cm-1": 113, "symmetry": "A2", "relative_intensity": null, "raman_active": true, "kinetic_energy": "Sr 73%, S 19%"}, {"frequency_cm-1": 115, "symmetry": "B1 (∥ a)", "relative_intensity": 5, "raman_active": true, "kinetic_energy": "S 47%, Sr 33%, Te 19%"}, {"frequency_cm-1": 116, "symmetry": "A1 (∥ c)", "relative_intensity": 0, "raman_active": true, "kinetic_energy": "S 67%, Sr 29%", "motion": "turns TeS₃ groups"}, {"frequency_cm-1": 119, "symmetry": "A2", "relative_intensity": null, "raman_active": true, "kinetic_energy": "S 50%, Te 38%"}, {"frequency_cm-1": 120, "symmetry": "B2 (∥ b)", "relative_intensity": 3, "raman_active": true, "kinetic_energy": "S 57%, Sr 27%, Te 16%"}, {"frequency_cm-1": 123, "symmetry": "B1 (∥ a)", "relative_intensity": 0, "raman_active": true, "kinetic_energy": "Sr 47%, S 44%"}, {"frequency_cm-1": 128, "symmetry": "A2", "relative_intensity": null, "raman_active": true, "kinetic_energy": "S 76%", "motion": "turns TeS₃ groups"}, {"frequency_cm-1": 130, "symmetry": "B2 (∥ b)", "relative_intensity": 2, "raman_active": true, "kinetic_energy": "S 65%, Sr 18%, Te 17%"}, {"frequency_cm-1": 134, "symmetry": "A1 (∥ c)", "relative_intensity": 19, "raman_active": true, "kinetic_energy": "S 71%, Te 21%", "motion": "turns TeS₃ groups"}, {"frequency_cm-1": 141, "symmetry": "B2 (∥ b)", "relative_intensity": 4, "raman_active": true, "kinetic_energy": "S 66%, Te 31%", "motion": "turns TeS₃ groups"}, {"frequency_cm-1": 149, "symmetry": "B1 (∥ a)", "relative_intensity": 0, "raman_active": true, "kinetic_energy": "S 80%, Te 15%", "motion": "turns TeS₃ groups"}, {"frequency_cm-1": 155, "symmetry": "A1 (∥ c)", "relative_intensity": 10, "raman_active": true, "kinetic_energy": "S 84%"}, {"frequency_cm-1": 157, "symmetry": "B2 (∥ b)", "relative_intensity": 3, "raman_active": true, "kinetic_energy": "S 84%"}, {"frequency_cm-1": 157, "symmetry": "A2", "relative_intensity": null, "raman_active": true, "kinetic_energy": "S 80%"}, {"frequency_cm-1": 158, "symmetry": "B1 (∥ a)", "relative_intensity": 22, "raman_active": true, "kinetic_energy": "S 82%", "motion": "bends TeS₃ groups"}, {"frequency_cm-1": 159, "symmetry": "A1 (∥ c)", "relative_intensity": 0, "raman_active": true, "kinetic_energy": "S 86%", "motion": "bends TeS₃ groups"}, {"frequency_cm-1": 166, "symmetry": "B2 (∥ b)", "relative_intensity": 4, "raman_active": true, "kinetic_energy": "S 78%", "motion": "bends TeS₃ groups"}, {"frequency_cm-1": 168, "symmetry": "A2", "relative_intensity": null, "raman_active": true, "kinetic_energy": "S 80%, Sr 17%", "motion": "bends TeS₃ groups"}, {"frequency_cm-1": 170, "symmetry": "B1 (∥ a)", "relative_intensity": 2, "raman_active": true, "kinetic_energy": "S 81%", "motion": "bends TeS₃ groups"}, {"frequency_cm-1": 192, "symmetry": "A1 (∥ c)", "relative_intensity": 5, "raman_active": true, "kinetic_energy": "S 84%"}, {"frequency_cm-1": 196, "symmetry": "B1 (∥ a)", "relative_intensity": 9, "raman_active": true, "kinetic_energy": "S 91%", "motion": "turns TeS₃ groups"}, {"frequency_cm-1": 217, "symmetry": "A2", "relative_intensity": null, "raman_active": true, "kinetic_energy": "S 97%", "motion": "bends TeS₃ groups"}, {"frequency_cm-1": 217, "symmetry": "B2 (∥ b)", "relative_intensity": 0, "raman_active": true, "kinetic_energy": "S 90%", "motion": "bends TeS₃ groups"}, {"frequency_cm-1": 225, "symmetry": "B1 (∥ a)", "relative_intensity": 38, "raman_active": true, "kinetic_energy": "S 82%", "motion": "bends TeS₃ groups"}, {"frequency_cm-1": 227, "symmetry": "A1 (∥ c)", "relative_intensity": 0, "raman_active": true, "kinetic_energy": "S 92%", "motion": "bends TeS₃ groups"}, {"frequency_cm-1": 231, "symmetry": "B2 (∥ b)", "relative_intensity": 12, "raman_active": true, "kinetic_energy": "S 90%", "motion": "bends TeS₃ groups"}, {"frequency_cm-1": 235, "symmetry": "A2", "relative_intensity": null, "raman_active": true, "kinetic_energy": "S 91%", "motion": "bends TeS₃ groups"}, {"frequency_cm-1": 301, "symmetry": "B2 (∥ b)", "relative_intensity": 100, "raman_active": true, "kinetic_energy": "S 80%, Te 20%", "motion": "stretches Te–S antisymmetrically"}, {"frequency_cm-1": 306, "symmetry": "A1 (∥ c)", "relative_intensity": 64, "raman_active": true, "kinetic_energy": "S 80%, Te 20%", "motion": "stretches Te–S antisymmetrically"}, {"frequency_cm-1": 306, "symmetry": "A2", "relative_intensity": null, "raman_active": true, "kinetic_energy": "S 81%, Te 19%", "motion": "stretches Te–S antisymmetrically"}, {"frequency_cm-1": 311, "symmetry": "A2", "relative_intensity": null, "raman_active": true, "kinetic_energy": "S 80%, Te 19%", "motion": "stretches Te–S antisymmetrically"}, {"frequency_cm-1": 314, "symmetry": "B1 (∥ a)", "relative_intensity": 85, "raman_active": true, "kinetic_energy": "S 83%, Te 17%", "motion": "stretches Te–S"}, {"frequency_cm-1": 324, "symmetry": "A1 (∥ c)", "relative_intensity": 50, "raman_active": true, "kinetic_energy": "S 84%, Te 16%", "motion": "stretches Te–S"}, {"frequency_cm-1": 338, "symmetry": "A1 (∥ c)", "relative_intensity": 0, "raman_active": true, "kinetic_energy": "S 85%, Te 15%", "motion": "stretches Te–S"}, {"frequency_cm-1": 344, "symmetry": "B1 (∥ a)", "relative_intensity": 0, "raman_active": true, "kinetic_energy": "S 80%, Te 20%", "motion": "stretches Te–S antisymmetrically"}, {"frequency_cm-1": 346, "symmetry": "B2 (∥ b)", "relative_intensity": 0, "raman_active": true, "kinetic_energy": "S 79%, Te 21%", "motion": "stretches Te–S antisymmetrically"}, {"frequency_cm-1": 361, "symmetry": "A2", "relative_intensity": null, "raman_active": true, "kinetic_energy": "S 87%", "motion": "stretches Te–S"}, {"frequency_cm-1": 367, "symmetry": "B2 (∥ b)", "relative_intensity": 5, "raman_active": true, "kinetic_energy": "S 90%", "motion": "stretches Te–S symmetrically"}, {"frequency_cm-1": 369, "symmetry": "B1 (∥ a)", "relative_intensity": 0, "raman_active": true, "kinetic_energy": "S 85%", "motion": "stretches Te–S"}]}, "ground_state": {"method": "r²SCAN+rVV10", "program": "dft", "energy_above_hull_meV_per_atom": 25, "magnetic_order": "none"}, "notes_on_the_results": {"notes": ["The second strongest line, at 314 cm⁻¹, is 85% as strong as the strongest, so a small error could make them change places.", "The Born charges, as means over directions and each element's atoms, are 2.54 for Sr, 3.72 for Te and −2.09 for S. A line's dipole needn't follow from the mean Born charges, since their principal values run from 1.98 to 2.88 for Sr, from 2.83 to 4.64 for Te and from −3.86 to −1.05 for S.", "The remaining notes are on the crystal's structure and ground state.", "The crystal lies 25 meV per atom above another structure of this formula, one built by analogy with a form of SrSnS₃, in space group P2_12_12_1."]}, "run_times": {"this_property": ["r²SCAN+rVV10 finite-difference Γ-point phonons with their ground state (20 atoms, 36 k-points): 2.1 min on 16 vCPUs (AMD EPYC).", "r²SCAN DFPT permittivity and Born charges with their ground state (20 atoms, 36 k-points, 100-point k-mesh for the density and further k-points of its own for the field's response): 2.1 min on 16 vCPUs (AMD EPYC).", "Together these used 68 vCPU-minutes."]}}